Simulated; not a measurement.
{"formula": "YRuGe", "space_group": "Pnma", "property": "relaxed structure and formation energy", "method": {"name": "r²SCAN", "program": "dft", "known_error": "On alloys and other crystals with few anions or none in our tests, it missed measured formation enthalpies by 0.05 eV per atom and volumes by 1.5% on average. Its competing phases and elements may have used any of our builds. Put on one zero, their energies agreed within 0.13 meV per atom in nine of ten, but about one magnetic run in fifty ended in another state."}, "notes": ["A learned potential took the relaxation's first steps, and DFT finished it. No distortion of lower symmetry was looked for, except any that an order of spins or orbitals brings, so the crystal may be unstable against one.", "The hull is built from a list of measured and predicted phases of these elements, in the same method. Most of those were relaxed by a learned potential and then loosely by DFT, which in a few left the potential's cell as it was.", "In our tests the cohesive energies of 22 transition metals missed by 0.4 eV per atom on average, and a compound carries its elements' errors in proportion.", "The states at the Fermi level are averaged over about 0.1 eV.", "The formation energy is relative to hcp Y (ferromagnetic in r²SCAN, unlike the real metal; the moments lower that metal by about 40 meV per Y atom), hcp Ru and diamond Ge."], "structure": {"cell": {"a": 7.042, "b": 4.408, "c": 7.205}, "sites": [["Y", "4c", 0.0143, 0.25, 0.1917], ["Ru", "4c", 0.3462, 0.25, 0.9357], ["Ge", "4c", 0.2009, 0.25, 0.606]], "relaxed_in": "r²SCAN", "before_relaxation": {"source": "a calculated one from the Open Quantum Materials Database", "space_group": "Pnma", "cell": {"a": 7.053, "b": 4.409, "c": 7.288}, "sites": [["Y", "4c", 0.0122, 0.25, 0.1913], ["Ru", "4c", 0.3446, 0.25, 0.9362], ["Ge", "4c", 0.2021, 0.25, 0.6067]]}}, "values": {"formation_energy_eV_per_atom": -0.762, "energy_above_hull_meV_per_atom": 47, "cohesive_energy_eV_per_atom": 5.53, "band_gap_eV": 0.0, "states_at_fermi_level_per_eV_per_atom": 0.77, "unenhanced_sommerfeld_coefficient_mJ_per_K2_per_mol_of_atoms": 1.82, "density_g_per_cm3": 7.8, "volume_Å3_per_atom": 18.64, "magnetic_order": "none", "dimensions_of_bonding": 3, "is_polar": false, "nearest_neighbours_Å": {"Ru–Ge": 2.52, "Y–Ru": 2.93}, "neighbours": {"Y": "6 Ru (4 at 2.93 to 2.99 and 2 at 3.49 Å), 6 Ge at 3.04 to 3.26 Å and 4 Y (2 at 3.54 and 2 at 3.62 Å)", "Ru": "4 Ge (1 at 2.52, 2 at 2.54 and 1 at 2.59 Å), 6 Y (4 at 2.93 to 2.99 and 2 at 3.49 Å) and 2 Ru at 3.23 Å", "Ge": "4 Ru (1 at 2.52, 2 at 2.54 and 1 at 2.59 Å) and 6 Y at 3.04 to 3.26 Å"}, "shortest_distances_of_other_pairs_Å": {"Ge–Ge": 3.9}, "lowest_mixture_of_other_formulas": [{"formula": "Y3Ru2Ge3", "space_group": "Cmcm", "share_of_atoms": 0.889, "formation_energy_eV_per_atom": -0.848, "structure_is_by_analogy": true}, {"formula": "Ru", "share_of_atoms": 0.111}], "energy_above_that_mixture_meV_per_atom": -8}, "notes_on_the_results": {"notes": ["The crystal lies 47 meV per atom above another structure of this formula, one from OQMD in space group I4/mmm. That structure has a formation energy of −0.809 eV per atom and 19.9 Å³ per atom, and is listed with 6 atoms in its primitive cell. On its own mesh of k-points, that structure's gap is zero in r²SCAN.", "The relaxed crystal is itself among the listed phases, one built by analogy with a form of TbRuGe.", "No lower state came from starting with parallel or opposed spins."]}, "run_times": {"relaxation_and_ground_state": ["The learned potential PET-MAD, first guess at the structure, which DFT may not use (12 atoms): 8 s on 4 vCPUs (AMD EPYC).", "r²SCAN single point, 7 runs (12 atoms): from 14 s (144 k-points, light settings) to 45 s (144 k-points, spin-polarised, light settings) on 4 vCPUs, summing to 3.1 min.", "r²SCAN single point, 4 runs: from 9 s (12 atoms, 400 k-points) to 23 s (24 atoms, 72 k-points, spin-polarised, light settings) on 16 vCPUs (AMD EPYC), summing to 63 s.", "r²SCAN relaxation (12 atoms, 168 k-points, 6 steps): 13 s on 16 vCPUs (AMD EPYC).", "r²SCAN single point with band energies (12 atoms, 192 k-points, bands at 198 k-points): 12 s on 16 vCPUs (AMD EPYC).", "Together these used 37 vCPU-minutes."]}}